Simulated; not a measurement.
{"formula": "CuCl", "space_group": "F-43m", "property": "surface energy and band edges", "of": {"face": "(1 1 0)", "termination": "half a plane of CuCl, with CuCl at 1.89 Å beneath it as cut"}, "method": {"name": "r²SCAN on a slab, with HSE06 for the band edges that are marked so", "program": "dft", "known_error": "In our tests on ten faces, ionisation energies were on average 0.4 eV off in HSE06 and 0.8 in r²SCAN, and up to 1.1 and 1.7 too low (MgO), and seven faces' affinities 0.3 and 0.4 eV off on average, and up to 0.9 and 1.2; the surface energy is untested."}, "notes": ["The cut leaves half of one plane on each side, and a face that ends in a whole plane can have very different values.", "The cut breaks 9.9 Cu–Cl (2.32 Å) bonds per nm², for the two new faces together.", "The slab is bare and stoichiometric. A learned potential (PET-OMat) chose its cut and starting positions, from which r²SCAN relaxed it, with its middle held. A reconstruction may have been missed.", "The remaining notes are on the crystal's structure and ground state.", "Another structure of this formula, one from Alexandria in space group I4/m, lies 24 meV per atom below the crystal.", "A real form can lie above another if it is made at high pressure or temperature. DFT can also misrank two forms, as r²SCAN puts rutile above anatase, and hcp Co above bcc.", "r²SCAN binds monovalent Cu in halides too weakly against divalent Cu and the metal, by 0.3 to 0.5 eV for each Cu atom in our tests against measurement. So it makes the real CuCl, CuBr and CuI unstable, and halides with less Cu too stable.", "r²SCAN puts Cu's and Ag's filled d levels too high, so such a compound's gap is typically 1 to 2 eV too narrow, and can close."], "caution": "Some of these results are doubtful; see the notes after them.", "structure": {"cell": {"a": 5.357}, "sites": [["Cu", "4a", 0, 0, 0], ["Cl", "4c", 0.25, 0.25, 0.25]], "relaxed_in": "r²SCAN", "starting_structure": "a measured one from the Crystallography Open Database", "slab": {"atoms": 44, "thickness_A": 20.8, "surface_cell": {"a": 3.79, "b": 10.71, "gamma": 90.0}}}, "values": {"surface_energy_J_per_m2": 0.12, "ionisation_energy_eV": 5.15, "electron_affinity_eV": 4.18, "ionisation_energy_hse06_eV": 6.21, "electron_affinity_hse06_eV": 3.8, "gap_at_face_eV": 0.97, "tensile_surface_stress_averaged_over_directions_N_per_m": 0.3, "outer_atoms_move_out_from_slab_middle_A": {"Cu": -0.9, "Cl": 0.19}}, "ground_state": {"method": "r²SCAN", "program": "dft", "energy_above_hull_meV_per_atom": 53, "magnetic_order": "none"}, "notes_on_the_results": {"notes": ["Relaxing moves Cu atoms by up to 1.1 Å, so the values are of a face that has rearranged, and may no longer end as it was cut.", "The face is weakly bound and r²SCAN lacks long-range dispersion forces, so its surface energy may be too low.", "Another cut of this face, which the learned potential puts about as low or lower, wasn't calculated to the end or failed a check."]}, "run_times": {"this_property": ["The learned potential PET-OMat, first guess at the structure, which DFT may not use (2 atoms): 10 s on 4 vCPUs (AMD EPYC).", "The learned potential PET-OMat, screening and relaxations of candidate slabs, 4 runs (at most 128 atoms): from 27 s (1 face) to 2.5 min (7 faces) on 16 vCPUs, summing to 6.0 min.", "r²SCAN relaxation in a fixed cell, 9 runs (cell with vacuum): from 15 s (16 atoms, 30 k-points, 4 steps) to 2.1 min (52 atoms, 10 k-points, 6 steps) on 16 vCPUs, summing to 7.0 min.", "r²SCAN single point, 12 runs: from 17 s (2 atoms, 864 k-points) to 98 s (22 atoms, 48 k-points, cell with vacuum) on 4 vCPUs (Intel Xeon), summing to 8.6 min.", "r²SCAN single point, 14 runs: from 12 s (32 atoms, 36 k-points, cell with vacuum) to 6.8 min (72 atoms, 56 k-points, cell with vacuum) on 16 vCPUs, summing to 20 min.", "r²SCAN single point with band energies, 3 runs (cell with vacuum): from 22 s (32 atoms, 36 k-points, bands at 17 k-points) to 98 s (44 atoms, 24 k-points, bands at 21 k-points) on 16 vCPUs, summing to 3.0 min.", "r²SCAN single point with band energies, 2 runs (2 atoms, bands at 1 k-point): 7 s (7×7×7 k-mesh) and 7 s (8×8×8 k-mesh) on 4 vCPUs (Intel Xeon).", "HSE06 single point (2 atoms, 7×7×7 k-mesh): 6 s on 16 vCPUs (AMD EPYC).", "HSE06 single point, 2 runs (cell with vacuum): 24 s (24 atoms, 9 k-points) and 84 s (32 atoms, 10 k-points) on 16 vCPUs (AMD EPYC).", "Together these used 11 vCPU-hours.", "These runs were for 8 cuts of its faces together."]}}